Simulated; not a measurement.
{"molecule": "ZnH(NEt2)", "what": "The cross section and rate for the ionisation of (diethylamido)hydridozinc by electrons, with its polarisability, in the gas", "formula": "C4H11NZn", "ligands": {"NEt2": "diethylamido"}, "about": "Each species is calculated as one molecule in vacuum, in its lowest form found. Molecules are chosen to fill series, and some have never been made.", "series": ["The ions of MH(NEt2), in the gas", "The ions of Zn(NEt2)X, in the gas", "The ions of ZnHX, in the gas", "The ions of ZnH₂₋ₙ(NEt2)ₙ, in the gas"], "method": {"structure": "The lowest form found of the neutral, a singlet, from starts that the learned potential OrbMol-v2 proposed. It was relaxed in ωB97X-D3(BJ), in PySCF.", "cross_section": "The binary-encounter-Bethe (BEB) model of Kim and Rudd (Phys. Rev. A 50, 3954), a formula with no fitted constant, on the binding and kinetic energies of Hartree–Fock orbitals from PySCF 2.15.1. Those are in def2-TZVP. The level with the largest share (99%) of the orbital that ωB97X-D3(BJ)'s ion lacks is moved to ωB97M-V's vertical ionisation energy, as is any that lies above that, and the others keep Hartree–Fock's energies, which are often too deep. The rates depend strongly on those levels, so they're rougher than the peak. It's the total over all the ions that a collision gives, but leaves out excitation followed by autoionisation. Orbitals of like energies are listed together. Atoms beyond Ne have that basis uncontracted, and SBKJC core potentials, after Huo and Kim (Chem. Phys. Lett. 319, 576). Ionisation from those cores is left out.", "on_G₀W₀'s_levels": "The same sum, on ωB97X-D3(BJ)'s orbitals in that basis, with their binding energies from PySCF's G₀W₀ (density-fitted, by analytic continuation), and with no level moved. Each estimates a band of the photoelectron spectrum, without spin–orbit coupling, though beyond about 20 eV a real band often breaks up into satellites. Levels that DFT puts deeper than 40 eV only keep DFT's energies, and are marked so. A level's make-up is Löwdin's, in the free atoms' orbitals.", "dipole_and_polarisability": "ωB97M-V without its VV10 term, in PySCF, with all electrons in x2c-TZVPPall and diffuse functions. The polarisability is the electronic part alone, from the dipole in small static fields."}, "checks_against_measurements": ["On 13 measured peak cross sections of main-group molecules (etchants, CO2 and halides of Si, Ga, Ge and Sn), BEB on Hartree–Fock's levels is off by a mean of 1.54 Å² (20.6%), and it misses the limits that were set beforehand (20% in values, 50% in their differences, and 85% of those with the right sign). Its mean signed error is -9.8%, and its largest is 3.71 Å². Its differences between related molecules are 38% off, and 10 of the 11 that are clearly not zero have the right sign. On those 13, BEB on G₀W₀'s levels is off by 22.7%, and misses the limits too. On 7 more (alcohols, oxides of nitrogen and C2H2), which are too few to judge, the two are off by 12.5% and 20.6%, or 16.1% and 19.5% with a rough value for SiMe4.", "The rates, and the cross sections away from the peak, aren't checked.", "On 240 measured photoelectron bands up to 20 eV, of 50 small closed-shell molecules with no metal (matched in order), G₀W₀ is off by a mean of 0.24 eV (1.6%) and at most 1.0 eV, which passes the limit of 3% that was set beforehand. On 58 measured first bands of closed shells, many with heavy atoms, G₀W₀ is off by a mean of 0.15 eV (1.3%) and at most 0.5 eV, which passes the limit of 3% that was set beforehand. Radicals' aren't checked.", "On 16 measured polarisabilities (of hydrides, halides, three metallocenes and OsO4), ωB97M-V is off by a mean of 0.31 Å³ (3.6%), which passes the limit of 6% that was set beforehand, as do its trends. It had no case like this one, so this counts as unchecked."], "vertical_ionisation_energy_eV": {"ωB97M-V": 7.56, "PBE0-D3(BJ)": 7.42, "r²SCAN-D4": 7.39, "B2GP-PLYP-D3(BJ)": 7.58, "CCSD(T)": 7.66}, "Hartree–Fock_orbitals_[binding_eV,kinetic_eV,electrons]": [[8.7, 42.9, 2, "moved to the ionisation energy"], [11.2, 27.7, 2], [12.5, 40.0, 2], [12.9, 29.6, 2], [12.9, 40.2, 2], [13.9, 29.8, 4], [14.7, 33.5, 2], [15.7, 35.2, 2], [16.2, 24.9, 2], [17.0, 35.6, 2], [17.2, 26.8, 2], [20.5, 163.5, 2], [21.4, 298.4, 8], [22.2, 142.8, 2], [22.5, 40.9, 2], [26.0, 41.0, 2], [27.9, 36.1, 2], [31.9, 46.0, 2], [106.0, 151.2, 6], [158.2, 79.2, 2], [305.6, 436.0, 8], [422.0, 601.9, 2]], "BEB_cross_section_Å²": {"8 eV": 0.0896, "10 eV": 0.523, "12 eV": 0.994, "15 eV": 2.38, "20 eV": 5.69, "30 eV": 10.7, "50 eV": 15.0, "70 eV": 16.1, "100 eV": 15.8, "200 eV": 12.9, "500 eV": 7.88, "1000 eV": 4.9}, "its_peak": {"eV": 78, "Å²": 16.1}, "BEB_rate_coefficient_for_Maxwellian_electrons_m³_per_s": {"kT = 2 eV": {"value": 6.4e-16, "with_the_methods'_highest_and_lowest_ionisation_energies": [6.1e-16, 7.1e-16]}, "kT = 3 eV": {"value": 3.9e-15, "with_the_methods'_highest_and_lowest_ionisation_energies": [3.8e-15, 4.2e-15]}, "kT = 5 eV": {"value": 2.2e-14, "with_the_methods'_highest_and_lowest_ionisation_energies": [2.2e-14, 2.3e-14]}, "kT = 10 eV": {"value": 1.1e-13, "with_the_methods'_highest_and_lowest_ionisation_energies": [1.1e-13, 1.1e-13]}}, "on_G₀W₀'s_levels": {"G₀W₀_levels_[binding_eV,kinetic_eV,electrons,make-up]": [[7.8, 45.7, 2, "74% N 2p"], [10.7, 32.1, 2, "51% H 1s, 30% N 2p"], [11.9, 53.8, 2, "37% Zn 4s, 27% H 1s"], [12.1, 42.1, 2, "70% C 2p"], [12.3, 29.8, 2, "51% C 2p, 47% H 1s"], [13.2, 30.9, 4, "53% C 2p, 38% H 1s"], [13.8, 39.5, 2, "53% C 2p, 34% H 1s"], [14.6, 44.4, 2, "65% C 2p"], [15.3, 27.5, 2, "64% C 2p, 31% H 1s"], [15.6, 98.8, 2, "45% C 2p, 24% Zn 3d"], [15.9, 65.7, 2, "53% C 2p, 23% H 1s"], [16.8, 245.8, 4, "80% Zn 3d"], [16.9, 228.2, 2, "74% Zn 3d"], [16.9, 300.6, 4, "98% Zn 3d"], [19.4, 55.1, 2, "25% C 2p, 24% H 1s"], [20.2, 38.7, 2, "39% C 2s, 33% H 1s"], [22.9, 40.6, 2, "43% C 2s, 28% H 1s"], [24.5, 36.9, 2, "57% C 2s, 25% H 1s"], [27.1, 46.4, 2, "39% N 2s, 33% C 2s"], [90.3, 150.6, 6, "100% Zn 3p", "DFT's"], [137.6, 78.8, 2, "99% Zn 3s", "DFT's"], [279.7, 435.5, 8, "99% C 1s", "DFT's"], [391.1, 601.4, 2, "100% N 1s", "DFT's"]], "BEB_cross_section_Å²": {"8 eV": 0.0328, "10 eV": 0.415, "12 eV": 0.92, "15 eV": 2.65, "20 eV": 6.27, "30 eV": 11.7, "50 eV": 16.2, "70 eV": 17.3, "100 eV": 17.1, "200 eV": 14.1, "500 eV": 8.7, "1000 eV": 5.43}, "its_peak": {"eV": 78, "Å²": 17.4}, "BEB_rate_coefficient_for_Maxwellian_electrons_m³_per_s": {"kT = 2 eV": 6e-16, "kT = 3 eV": 4e-15, "kT = 5 eV": 2.4e-14, "kT = 10 eV": 1.2e-13}, "agreement": "Its first level, at 7.82 eV, is 3% above ωB97M-V's vertical ionisation energy. Its peak is 8% above that on Hartree–Fock's levels, and its rate at kT = 3 eV is 3% above theirs."}, "in_ωB97M-V": {"dipole_moment_D": 0.64, "mean_polarisability_Å³": 13.0}, "atoms_in_ωB97X-D3(BJ)_Å": "Zn 0.000 0.000 0.000; H -0.133 -0.782 1.303; C 0.986 2.827 -0.231; C 0.637 2.296 -1.615; N 0.156 0.935 -1.558; C -0.191 0.379 -2.847; C -0.690 -1.054 -2.726; H 0.100 2.816 0.430; H 1.777 2.216 0.237; H 1.352 3.864 -0.274; H 1.534 2.367 -2.267; H -0.124 2.961 -2.077; H -0.972 0.995 -3.341; H 0.685 0.401 -3.531; H -0.955 -1.477 -3.707; H -1.592 -1.104 -2.090; H 0.084 -1.705 -2.283", "run_times": ["ωB97X-D3(BJ) relaxations of a neutral species, with its vibrations, and its single points in four functionals and with spin–orbit coupling, and its ions at that structure, its Hartree–Fock orbitals and its dipole in small fields, in PySCF (17 atoms): 685 s on 8 vCPUs (Intel Xeon).", "ωB97X-D3(BJ) single points of a neutral and its cation, with the neutral's Hartree–Fock orbitals and G0W0 levels, in PySCF (17 atoms): 132 s on 4 vCPUs (Intel Xeon)."]}